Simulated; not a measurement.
{"formula": "Sc2OSe2", "space_group": "C2/m", "property": "orbital make-up of the electronic states", "method": {"name": "r²SCAN, with Löwdin's projections of the states", "program": "our DFT code", "known_error": "In our tests on 61 crystals, our DFT code and VASP agreed within 0.05 eV on a centre and 1 point on a share nine times in ten, but another choice of orbitals often changes a share by 10 to 60% of itself, and typically moves a centre by 0.1 eV, or by 0.3 for an early metal's d and 0.7 for a metal's p."}, "notes": ["Our DFT code projects the states on free atoms' orbitals, made orthogonal by Löwdin's method, and our own script averages over energy, so counts and shares are approximate.", "A shell's centre is the mean energy of the middle 80% of its filled states, over all its element's atoms, and its marks are the means around their 10% and 90% points. Its count includes its share of the bonds, so a formally empty shell has one too.", "What a shell has below the lowest energy that is counted, as in the 2s bands of N, O and F, is left out, so its count can be short.", "Energies are from the valence-band top, and states are counted down to −12 eV. A shell may have gaps between its marks, so its centre is a mean and needn't be a level. Weight in a distant band can pull a mark far out, and the centre too.", "The shares of the highest filled and the lowest empty state are means over any states that are degenerate with them. Those within 0.3 eV can differ, since a flatter band nearby can outweigh that state.", "The rest of the states lies in shells that aren't named, such as most elements' outer s, or in no orbital, as between the atoms. Most metals' empty p shells aren't projected on, so their neighbours' counts and shares take in part of that weight.", "The d shell of Sc is wide enough to take in part of the neighbours' states, so its weight in the filled states can be too high.", "These states are calculated without spin–orbit coupling, which would split Se 4p.", "The remaining notes are on the crystal's structure and ground state.", "The gap in r²SCAN is typically 20 to 30% too narrow, by our tests."], "values": {"filled_shells": {"Sc 3d": {"electrons_per_atom": 1.4, "centre_eV": -2.97, "lower_mark_eV": -4.6, "upper_mark_eV": -1.2}, "O 2p": {"electrons_per_atom": 4.9, "centre_eV": -3.96, "lower_mark_eV": -4.9, "upper_mark_eV": -2.4}, "Se 4p": {"electrons_per_atom": 4.8, "centre_eV": -2.16, "lower_mark_eV": -3.9, "upper_mark_eV": -0.8}}, "shares_within_0.3_eV_of_the_valence_band_top_percent": {"Se 4p": 88, "Sc 3d": 7, "O 2p": 3, "the rest": 3}, "shares_within_0.3_eV_of_the_conduction_band_bottom_percent": {"Sc 3d": 85, "Se 4p": 9, "O 2p": 1, "the rest": 5}, "shares_of_the_highest_filled_state_percent": {"Se 4p": 90, "O 2p": 4, "Sc 3d": 4, "the rest": 2}, "shares_of_the_lowest_empty_state_percent": {"Sc 3d": 83, "Se 4p": 13, "the rest": 4}}, "structure": {"cell": {"a": 11.836, "b": 5.41, "c": 7.361, "beta": 120.63}, "sites": [["Sc", "4i", 0.0246, 0, 0.3163], ["Sc", "4i", 0.3079, 0, 0.8802], ["O", "4i", 0.1269, 0, 0.6318], ["Se", "4i", 0.1805, 0, 0.1093], ["Se", "4i", 0.4601, 0, 0.7164]], "relaxed_in": "r²SCAN", "starting_structure": "a calculated one from the Alexandria database"}, "ground_state": {"method": "r²SCAN", "program": "our DFT code", "energy_above_hull_meV_per_atom": 44, "magnetic_order": "none"}, "run_times": {"this_property": ["Our DFT code, r²SCAN single point with density of states (10 atoms, 6×6×6 k-mesh, 13×13×13 k-mesh for the density of states): 43 s on 16 vCPUs (AMD EPYC)."]}}